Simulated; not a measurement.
{"formula": "K2VCl6", "space_group": "Immm", "property": "band gap", "method": {"name": "HSE06, without phonons or spin–orbit coupling", "program": "dft", "known_error": "In our tests on 44 magnetic insulators of 3d metals, HSE06 missed the measured gap, mostly an edge of absorption, by 0.7 eV on average, and was usually too wide."}, "notes": ["The least direct gap is taken within one spin.", "HSE06 can hold up moments and open a false gap in a compound that is really a metal, as many with one d electron or a mixed valence are.", "Coordinates of k are in the reciprocal axes of the conventional cell.", "The remaining notes are on the crystal's structure and ground state.", "r²SCAN+U+rVV10 can choose the wrong magnetic order, or give one to a crystal that really has none.", "A U can give moments to a compound with one d electron that really has none, as it does the metal SrVO₃, and VO₂, whose ions really pair.", "With a U, an order of the d orbitals can distort a crystal far more than it really does."], "caution": "The crystal's structure or ground state is in some doubt; see the notes after the results.", "values": {"band_gap_eV": 2.22, "gap_type": "indirect, but nearly direct", "valence_top_at": "Γ", "conduction_bottom_at": "zone-boundary point k = (0, 0, 1)", "least_direct_gap_eV": 2.24, "least_direct_gap_at": "zone-boundary point k = (0, 0, 1)", "sizes_of_the_largest_moments_within_atomic_spheres_μB": {"V": 0.94}}, "structure": {"cell": {"a": 6.715, "b": 6.768, "c": 9.815}, "sites": [["K", "4i", 0, 0, 0.2507], ["V", "2b", 0, 0.5, 0.5], ["Cl", "4j", 0.5, 0, 0.2376], ["Cl", "8n", 0.2587, 0.2416, 0]], "relaxed_in": "r²SCAN+U+rVV10 (U = 1 eV on V)", "starting_structure": "a calculated one from the Materials Project"}, "ground_state": {"method": "r²SCAN+U+rVV10", "program": "dft", "energy_above_hull_meV_per_atom": 0, "band_gap_eV": 0.88, "magnetic_order": "ferromagnetic", "kind_of_order_is_decided_in_this_method": false}, "notes_on_the_results": {"notes": ["Both edges belong to the majority spin.", "The remaining notes are on the crystal's structure and ground state.", "The crystal's structure is within 0.1 Å of space group I4/mmm.", "The crystal's relaxation began in space group Fm-3m with 9 atoms in the primitive cell, and didn't keep that symmetry.", "The magnetic order is undecided, since the lowest states are too close to rank with confidence.", "The gap depends on the order: in r²SCAN+U+rVV10 and on the same k-points, another state, with opposed spins and no net moment, has a gap that is 0.29 eV wider."]}, "run_times": {"this_property": ["HSE06 single point with band energies (9 atoms, 3×3×3 k-mesh, bands at 5 k-points, spin-polarised): 17 s on 16 vCPUs (Intel Xeon)."]}}